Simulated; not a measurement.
{"formula": "Bi2Cu2O2TeS", "space_group": "P4mm", "property": "Seebeck coefficient against doping and temperature", "of": {"carriers": "holes"}, "method": {"name": "Boltzmann equation at a constant relaxation time, on HSE06's bands with spin–orbit coupling, as our own script fitted them to its levels and r²SCAN's", "program": "The DFT code and BoltzTraP2 26.3.1", "known_error": "In our tests on five undoped semimetals at 300 K, it had the wrong sign in two, and missed the measured coefficients by 8 to 79 μV/K, while it gave another, Fe₂VAl, a false gap of about 1 eV. In later tests with the DFT code on ScAs and WSi₂, whose bands overlap by over 1 eV, it had the right signs, and missed their small coefficients by up to 7 μV/K. In our tests on 16 doped crystals with gaps under 1 eV in r²SCAN, it missed 66 measured coefficients by 20 μV/K in the median, and nine in ten by under 70. Our checks add no k-points between the lines that a note describes, so a value can occasionally be off by several times what they show, above all where many bands cross near an edge, as in a supercell."}, "notes": ["Each mass is that of one parabolic band with as many holes and the same conductivity or Seebeck coefficient. Those are of the holes alone, and count the undoped crystal's own among them.", "While one sign of carrier conducts, the coefficient depends on how the relaxation time changes with energy, and not on its length. The second set of values has scattering in proportion to the density of states, which in doped crystals missed measurements by more, nearly always falling short, and sometimes had the wrong sign.", "The highest power factor is sought among the dopings of 10¹⁷ to 10²¹ per cm³ that give the coefficient the carriers' own sign, and leave the Fermi level within 0.5 eV of the gap.", "Doping only moves the Fermi level in the static crystal's bands, which is crude at 10²¹ per cm³. Phonon drag and polarons are left out, and whether the crystal can be so doped or so heated isn't calculated.", "The remaining notes are on the crystal's structure and ground state.", "r²SCAN binds monovalent Cu in oxides too weakly against divalent Cu and the metal, by about 0.1 eV for each Cu atom in our test against measurement. So it makes Cu₂O unstable against CuO and Cu, though the real one is stable.", "The ground state's two gaps alone don't show whether spin–orbit coupling has inverted the bands.", "r²SCAN puts Cu's and Ag's filled d levels too high, so such a compound's gap is typically 0.6 to 1.1 eV too narrow, and can close.", "With spin–orbit coupling a gap in r²SCAN is usually too narrow, unless the bands are inverted, so it needn't be nearer the real one than the gap without."], "caution": "Some of these results are doubtful; see the notes after them.", "values": {"net_doping_per_cm3": [1e+18, 1e+19, 1e+20, 1e+21], "seebeck_coefficient_microvolt_per_K": {"300 K": [565, 389, 195, 50], "600 K": [66, 288, 264, 94], "900 K": [24, 76, 260, 124]}, "seebeck_coefficient_with_scattering_by_density_of_states_microvolt_per_K": {"300 K": [343, 360, 171, 8], "600 K": [-222, -104, 207, 49], "900 K": [-170, -162, 46, 84]}, "seebeck_coefficient_by_axis_microvolt_per_K": {"a": {"300 K": [566, 389, 194, 49], "600 K": [73, 291, 263, 93], "900 K": [29, 82, 260, 124]}, "c": {"300 K": [null, null, null, 122], "600 K": [-178, 31, null, 165], "900 K": [-170, -126, 242, 172]}}, "conductivity_over_relaxation_time_1e18_per_ohm_m_s": {"300 K": [0.07, 0.68, 6.7, 51], "600 K": [0.66, 0.87, 5.8, 46], "900 K": [2.7, 2.7, 5.5, 41]}, "conductivity_over_relaxation_time_by_axis_1e18_per_ohm_m_s": {"a": {"300 K": [0.11, 1.0, 9.9, 76], "600 K": [0.97, 1.3, 8.6, 68], "900 K": [3.9, 3.9, 8.2, 60]}, "c": {"300 K": [null, null, null, 2.2], "600 K": [0.052, 0.037, null, 2.4], "900 K": [0.22, 0.2, 0.25, 2.4]}}, "undoped_seebeck_coefficient_microvolt_per_K": {"300 K": 36, "600 K": 31, "900 K": 18}, "undoped_seebeck_coefficient_with_scattering_by_density_of_states_microvolt_per_K": {"300 K": -420, "600 K": -227, "900 K": -170}, "undoped_seebeck_coefficient_by_axis_microvolt_per_K": {"a": {"300 K": 58, "600 K": 37, "900 K": 23}, "c": {"300 K": -482, "600 K": -190, "900 K": -174}}, "undoped_conductivity_over_relaxation_time_1e18_per_ohm_m_s": {"300 K": 0.018, "600 K": 0.67, "900 K": 2.7}, "undoped_conductivity_over_relaxation_time_by_axis_1e18_per_ohm_m_s": {"a": {"300 K": 0.025, "600 K": 0.97, "900 K": 3.9}, "c": {"300 K": 0.0022, "600 K": 0.056, "900 K": 0.22}}, "undoped_carriers_of_each_sign_per_cm3": {"300 K": 1.2e+17, "600 K": 5e+18, "900 K": 2.3e+19}, "fermi_level_below_the_valence_band_top_eV": {"300 K": [-0.12, -0.06, 0.01, 0.16], "600 K": [-0.2, -0.15, -0.04, 0.14], "900 K": [-0.23, -0.21, -0.11, 0.12]}, "conductivity_mass_in_electron_masses": {"300 K": [0.41, 0.41, 0.42, 0.55], "600 K": [0.48, 0.48, 0.49, 0.61], "900 K": [0.56, 0.57, 0.57, 0.69]}, "seebeck_mass_in_electron_masses": {"300 K": [2.1, 2.1, 2.0, 1.7], "600 K": [1.8, 1.8, 1.8, 1.7], "900 K": [1.7, 1.7, 1.7, 1.6]}, "highest_power_factor_over_relaxation_time_1e10_W_per_m_K2_s": {"300 K": 26, "600 K": 52, "900 K": 70}, "doping_at_that_power_factor_per_cm3": {"300 K": 1e+20, "600 K": 3e+20, "900 K": 5e+20}, "seebeck_coefficient_at_that_power_factor_microvolt_per_K": {"300 K": 167, "600 K": 168, "900 K": 170}, "gap_of_these_bands_eV": 0.27}, "structure": {"cell": {"a": 3.95, "c": 9.153}, "sites": [["Bi", "1a", 0, 0, 0], ["Bi", "1b", 0.5, 0.5, 0.2714], ["Cu", "2c", 0.5, 0, 0.6741], ["O", "2c", 0.5, 0, 0.1291], ["Te", "1a", 0, 0, 0.4708], ["S", "1b", 0.5, 0.5, 0.8112]], "relaxed_in": "r²SCAN", "starting_structure": "a calculated one from the Open Quantum Materials Database"}, "ground_state": {"method": "r²SCAN", "program": "dft", "energy_above_hull_meV_per_atom": 20, "magnetic_order": "none"}, "notes_on_the_results": {"notes": ["The bands are r²SCAN's, corrected by a fit to HSE06's own levels at 52 k-points. Near the edges the fit misses a point that is left out of it by about 8 meV, on average.", "The bands have a gap of 0.27 eV, against a gap of 0.05 eV in r²SCAN with spin–orbit coupling.", "Within 0.3 eV of their top, the valence bands have maxima at X (2 valleys) and at Z (one valley, 0.14 eV lower). Valleys with a barrier of under 15 meV between them count as one. Where two bands cross, the interpolation can make the crossing look like a valley.", "The sums count the calculated bands' states within 1.2 eV of the band edges, with BoltzTraP2's limit on the Fermi function's argument (fd._FD_XMAX) set to 60. For the second set, our script finds the mean squared velocity at each energy in bins of 0.005 meV, on up to eight randomly shifted k-meshes.", "BoltzTraP2 interpolated the bands from 1,435 k-points that symmetry leaves distinct, and misses further points near the edges by about 1 meV. The crystal's lattice planes lie up to 9.2 Å apart, so each k-point near a band edge was put on a line of 16 across the zone, at right angles to those planes. As a check, the sums were repeated with lines of half as many, and with a Fourier series that is smoother from one line to the next, and on a coarser mesh of the interpolated bands, each time with other random shifts. That changes the given tables of Seebeck coefficients and conductivities by 5% or less, with a coefficient's size taken as at least 86 μV/K and at most 500. The values along an axis are null wherever it conducts under 2% as well as the best, since the fit's errors of a few meV can exceed the bands' own dispersion along it.", "The undoped crystal's own electrons and holes change the coefficient by 10 μV/K or more up to 10¹⁸ per cm³ at 300 K, up to 10¹⁹ at 600 K and up to 10²⁰ at 900 K, and the second set's often at heavier doping and lower temperature too. Those values hang on the gap, and on giving electrons and holes the same relaxation time.", "The undoped values hang on the gap, and the coefficient above all on the assumption that electrons and holes have the same relaxation time. At 300, 600 and 900 K the two sets disagree even in its sign, so the bands alone don't settle it.", "The values without an axis are for grains of all orientations side by side. It can conduct under 5% as well along c as it does at best, so the coefficient there is of little use, and a few carriers of the other sign can set it."]}, "run_times": {"this_property": ["r²SCAN+SOC single point with band energies, 7 runs (8 atoms, 128 k-points): from 15 s (bands at 40 k-points) to 63 s (bands at 123 k-points) on 16 vCPUs, summing to 3.1 min.", "r²SCAN+SOC single point with band energies, 3 runs (8 atoms, 128 k-points): from 32 s (bands at 8 k-points) to 39 s (bands at 10 k-points) on 4 vCPUs (Intel Xeon), summing to 1.8 min.", "Gaussian-process model of a hybrid's correction to the bands, 4 runs: 2 to 5 s each on 4 vCPUs (Intel Xeon), summing to 11 s.", "HSE06+SOC single point with band energies, 3 runs (8 atoms, 36 k-points, light settings): from 88 s to 2.5 min (both of those: bands at 12 k-points) on 16 vCPUs (Intel Xeon), summing to 6.3 min.", "r²SCAN+SOC single point with band energies, 6 runs (8 atoms, 128 k-points): from 33 s to 46 s (both of those: bands at 136 k-points) on 16 vCPUs (Intel Xeon), summing to 4.1 min.", "BoltzTraP2, band interpolation and Boltzmann transport, 4 runs (8 atoms, 10 bands): from 44 s (928 irreducible k-points) to 72 s (1,435 irreducible k-points) on 4 vCPUs, summing to 3.8 min.", "BoltzTraP2, band interpolation and search for valleys (8 atoms, 10 bands, 627 irreducible k-points): 15 s on 4 vCPUs (AMD EPYC).", "Together these used 4.0 vCPU-hours."]}}